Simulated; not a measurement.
{"formula": "Cu3SbS3", "space_group": "P2_1/c", "property": "Bader charges", "method": {"name": "r²SCAN, with Bader's analysis of the density", "program": "our DFT code", "known_error": "In our tests on over 100 crystals, our DFT code's and VASP's mean charges of an element differed by 0.01 e in the median, and by about 0.3 e at most, in perchlorates, where our DFT code's match a calculation with all the electrons."}, "notes": ["Sites are numbered by element in the order of the structure's list, and are given only where an element's atoms differ by 0.05 e or more.", "A Bader charge is not an oxidation state: in a salt it's usually smaller, and in an alloy it also counts how the atoms share the space.", "Our own script averages the atoms' charges, and gives any maximum of the density on a bond between two like atoms of a non-metal or metalloid to those atoms.", "The values leave out spin–orbit coupling.", "The remaining notes are on the crystal's structure and ground state.", "r²SCAN puts Cu's and Ag's filled d levels too high, so such a compound's gap is typically 0.6 to 1.1 eV too narrow, and can close."], "structure": {"cell": {"a": 7.771, "b": 10.202, "c": 13.441, "beta": 90.21}, "sites": [["Cu", "4e", 0.0541, 0.0477, 0.14], ["Cu", "4e", 0.1556, 0.5933, 0.7979], ["Cu", "4e", 0.2243, 0.1029, 0.575], ["Cu", "4e", 0.3046, 0.6064, 0.3273], ["Cu", "4e", 0.3388, 0.1038, 0.0474], ["Cu", "4e", 0.4376, 0.5339, 0.9006], ["Sb", "4e", 0.2138, 0.7466, 0.0546], ["Sb", "4e", 0.2867, 0.2425, 0.8028], ["S", "4e", 0.0568, 0.2365, 0.6713], ["S", "4e", 0.1807, 0.0741, 0.41], ["S", "4e", 0.1832, 0.0644, 0.9098], ["S", "4e", 0.3097, 0.5669, 0.6584], ["S", "4e", 0.3294, 0.5709, 0.1634], ["S", "4e", 0.4477, 0.7529, 0.9264]], "relaxed_in": "r²SCAN", "starting_structure": "a calculated one from the Materials Project"}, "values": {"mean_charges_e": {"Cu": 0.48, "Sb": 1.18, "S": -0.88}, "charges_of_unlike_sites_e": {"Cu1": 0.46, "Cu2": 0.47, "Cu3": 0.51, "Cu4": 0.51, "Cu5": 0.49, "Cu6": 0.45}, "mean_basin_volumes_Å3": {"Cu": 13.8, "Sb": 23.6, "S": 22.7}}, "ground_state": {"method": "r²SCAN", "program": "our DFT code", "energy_above_hull_meV_per_atom": 44, "magnetic_order": "none"}, "run_times": {"this_property": ["Our DFT code, r²SCAN single point with Bader charges (56 atoms, 40 k-points): 1.7 min on 16 vCPUs (Intel Xeon)."]}}